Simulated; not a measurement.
{"defect": "a vacancy of O", "passivant": "H", "place": "5.2 Å into the amorphous Al₂O₃ from interface 1, amorphous ZrO₂ under amorphous Al₂O₃", "stack": "amorphous ZrO₂ on amorphous Al₂O₃", "series": ["the passivants of one O vacancy (at O186, a vacancy of O) in a stack of amorphous ZrO₂ on amorphous Al₂O₃, by the passivant", "H at the O vacancy of amorphous Al₂O₃ in a stack of amorphous ZrO₂ on amorphous Al₂O₃, by its depth at interface 1, amorphous ZrO₂ under amorphous Al₂O₃"], "model": "The clean cell has 250 atoms and is 11.0 × 11.0 Å in the plane. It repeats 12 Å of amorphous ZrO₂ and 11 Å of amorphous Al₂O₃, with no vacuum. The periodic stack has 12 Å of amorphous ZrO₂ and 11 Å of amorphous Al₂O₃, with two abrupt interfaces and no hydrogen. Both glasses were melted and quenched together, with walls to keep their cations from mixing, on the learned potential NEP89, and then annealed on the learned potential PET-MAD, while a restraint kept the layers from polarising along the normal. This one was chosen from 8 that r²SCAN relaxed, by their energies, gaps, built-in fields and odd coordinations. It was made with Hf, of which Zr then replaced all. r²SCAN aged it by keeping whichever of 294 local disturbances lowered it, and relaxed its atoms and its period at a fixed area. The glass rearranged a little on that replacement, with atoms moving by up to 1.3 Å. It is one model of many possible local structures.", "method": "Plane-wave PAW DFT in our DFT code, with waves that fade out about a cutoff of 510 eV and end at 561, the one k-point (¼, ¼, ¼) and 0.01 eV of Gaussian smearing. The meta-GGA r²SCAN and the screened hybrid HSE06 each relaxed all the atoms, at a fixed lattice. The learned potential PET-MAD, which knows no charge, relaxed 58 starts of the bare defect and 109 with the passivant, and proposed their forms. Rough neutral single points, and then the relaxed states' orbitals, suggested which charges could be stable with the Fermi level between about -0.1 and 5.6 eV on HSE06's scale below. No charge past ±4 was tried, nor past ±2 in a cell that differs from the clean one only by an O atom or an added H. r²SCAN relaxed the likeliest forms, and any that were built by rule, with the charge +2, +1, 0 or −2 when bare and +3, +2, +1, 0 or −1 with the passivant. In each charge that the bare defect or the passivated one held, it also relaxed any new form among the lowest two that another learned potential found from those forms and 32 or more distortions. For the bare and the passivated defect that search had two rounds, whose starts and forms are counted together, repeats included. The second had more and other distortions, and handed up to twice as many forms to r²SCAN. Since the first binding energies suggested that the two cells had settled differently, each was then also started from the other's stable states, with the passivant taken out or put in as ions. HSE06 relaxed the lowest of them, and further starts. Each charge's lowest state was then solved again with a free spin and a search for lower electronic states. A charge counts only if it stays at the defect, and its periodic images are removed by this study's own solution of Komsa and Pasquarello's model for layered dielectrics. The single points are only of the charges that HSE06 holds. So small a cell can't show a shallow level. A layer's band edges are calculated apart, in the same functional on a k-mesh, and lined up by the potential at its inner atoms. They are the bulk material's, and lack a thin layer's confinement, though a monolayer's are those of the lone sheet. A crystal's have r²SCAN's shift from spin–orbit coupling, which nothing else has, and a glass's lie in the tails of its bands. No energy has vibrations or temperature.", "known_errors": "Against 10 measured activation energies of H₂'s reaction with dangling bonds and of the H's loss, with zero-point terms, HSE06 was 0.35 eV off on average (16% of their size). That missed our marks, but beat predicting no change between like cases. The others' mean misses were: HISS 0.36 eV (17%), r²SCAN 0.39 eV (18%). At the Si and Ge of a channel, its barriers counted from H₂ in the gas were on average 0.33 eV too low (21%), and its energies to free an H atom 0.48 eV too high (18%). Some of the measured barriers count from H₂ dissolved in the oxide, which could move that first error by 0.1 eV (6%) either way. Those are all in Si, SiGe, SiC or SiO₂, and no other material's, passivant's or step's energy was checked. r²SCAN's anharmonic X–H stretches were on average 2.6% from 12 measured ones, some of them on free surfaces. That failed our check, as it did no better between like cases than predicting no change. Against 10 measured levels of dangling bonds at Si and SiC under SiO₂, HSE06 was 0.58 eV off on average (28% of the gap). That failed our check, as it did no better between like cases than predicting no change. On Si its +1/0 levels were on average 0.31 eV too low (28%), and its 0/−1 levels 0.13 eV too high (12%). On SiC those of a C adatom over a second-layer C, which may not be the measured centre, were 2.01 eV too high (62%). Against 46 measured levels of main-group defects in bulk crystals, placed in the middle of such stacks' channels, HSE06 gave a value for 43, and was 0.13 eV off on average (7% of the gap). That missed our marks, but beat predicting no change between like cases. Against 24 measured levels of transition metals placed likewise, HSE06 was 0.18 eV off on average (13% of the gap). That passed our check. Against 9 measured levels in insulators, which are less surely assigned, HSE06 gave a value for 7, and was 0.54 eV off on average (8% of the insulator's calculated gap), mostly too low. That missed our marks, but beat predicting no change between like cases. Against 36 measured valence offsets at insulators, HSE06 was 0.73 eV off on average (36% of their size), mostly too low. That missed our marks, but beat predicting no change between like cases. HSE06's isotropic hyperfine couplings were a median of 22% from 9 measured ones. That missed our marks, but beat predicting no change between like cases. A 4×4 k-mesh moved r²SCAN's formation energies of seven defects by up to 0.03 eV (about 1%) in a stack on Si that is 12 Å wide, and a Si vacancy's by 0.18 eV (about 5%) in one of 11 Å. The search for forms had one round unless the method says two, and it can miss a lower one, above all in a glass. After one round, a harder search put some charge over 0.1 eV lower in r²SCAN in 18 of 70 random defects, by 0.55 eV on average (19% of those formation energies) and up to 1.3. After two, a third round did so in 8 of 50 others, by 0.47 eV on average (23% of those formation energies) and up to 1.0. A state with fewer than two unpaired electrons had our DFT code's light search for lower electronic states, and its standard one lowered none of 180 such states. In 139 defects, VASP's r²SCAN levels on the same structures differed by 0.02 eV on average (0.8% of the first layer's HSE06 gap). In 73 cases drawn at random, a wider search from another seed found a passivated form over 0.1 eV lower in r²SCAN for 21, by up to 3.44 eV (74% of its binding energy). In 69 cases, VASP's r²SCAN binding energy on the same structures differed by 0.03 eV on average (0.5%).", "notes": ["In HSE06's charge +3 the passivant has left the vacancy's neighbours, and bonds only to O80. That charge's energies and levels are those of the open vacancy with the passivant beside it.", "In HSE06's charge +2 the passivant has left the vacancy's neighbours, and bonds only to O185. That charge's energies and levels are those of the open vacancy with the passivant beside it.", "This site's other passivants may count from the higher form, so their energies needn't compare with these.", "The lone interstitial: In HSE06's charge +1 it brings the new bonds O115–H251 and O119–Al146. In HSE06's charge −1 it brings the new bonds O115–Al168, Al139–H251 and Al146–H251.", "In HSE06 the valence band of amorphous Al₂O₃ reaches into the gap of amorphous ZrO₂, to 0.13 eV, so a level or a Fermi level under that lies in that band.", "Bare: In r²SCAN charge +2 lies 2.20 eV lower, by its relaxation alone, once the defect has moved to a site nearby, which isn't counted here.", "Bare: In HSE06 these atoms have left their sites in the clean stack, by up to 1.9 Å: in charge +2, Al157 and Al164. The energies and levels of such a charge include that rearrangement.", "Bare: No vacancy was annealed. An ionic glass can close up around an ionised one, so charge +2 may reach lower forms, which would raise its levels. In two bulk cells of amorphous IGZO, anneals gained 0.5 to 0.9 eV, though much of that may have been the glass's own ageing.", "With the passivant: In r²SCAN charge +3 lies 1.88 eV lower, by its relaxation alone, once the defect has moved to a site nearby, which isn't counted here.", "With the passivant: In HSE06 these atoms have left their sites in the clean stack, by up to 1.9 Å: in charge +3, Al157 and Al164; in charge +1, Al157; in charge −1, H251. The energies and levels of such a charge include that rearrangement.", "With the passivant: In charge +2 the atoms ended in different forms in HSE06 and r²SCAN, so part of their difference is one of structure.", "With the passivant: A level within about 1 eV of an edge of amorphous Al₂O₃ may be that of a carrier which the glass traps by itself, beside the defect.", "With the passivant: In charge +3 it lies 3.7 Å into the amorphous Al₂O₃ from interface 2, amorphous ZrO₂ over amorphous Al₂O₃.", "With the passivant: In charge −1 it lies 3.7 Å into the amorphous Al₂O₃ from interface 1, amorphous ZrO₂ under amorphous Al₂O₃."], "conventions": "Edges, levels and orbitals count from each functional's own valence edge of amorphous ZrO₂, where that layer comes nearest to the bare defect, though a lone interstitial inside that layer counts from the edge at its own place. A built-in field makes that edge vary with depth, which moves any energy that changes the charge. A binding energy is what it takes to remove the passivant, and a reaction energy is negative where passivation gives energy off. An energy at an edge or at mid-gap has the Fermi level there in amorphous ZrO₂, and each defect in its lowest held charge. Atoms keep their numbers in the clean stack, added ones follow those, and z runs across the layers. Each near atom is at its periodic image nearest the defect, so a bond may cross the cell's edge. An IAO charge is an atom's charge in our DFT code's intrinsic atomic orbitals.", "band_edges_eV": {"HSE06": {"amorphous ZrO₂": {"valence": 0.0, "conduction": 5.06}, "amorphous Al₂O₃": {"valence": 0.13, "conduction": 5.57}}, "HISS": {"amorphous ZrO₂": {"valence": 0.0, "conduction": 5.85}, "amorphous Al₂O₃": {"valence": 0.05, "conduction": 6.56}}, "TASK": {"amorphous ZrO₂": {"valence": 0.0, "conduction": 4.67}, "amorphous Al₂O₃": {"valence": 0.22, "conduction": 6.33}}, "r²SCAN": {"amorphous ZrO₂": {"valence": 0.0, "conduction": 3.99}, "amorphous Al₂O₃": {"valence": 0.24, "conduction": 4.61}}}, "binding_energy_eV": {"against a free H atom": {"with both in charge +1": {"HSE06": 4.37, "HISS": 4.51, "r²SCAN": 4.27}, "with both in charge 0": {"HSE06": 2.0, "HISS": 2.17, "r²SCAN": 2.14}, "at the valence edge": {"HSE06": 5.03, "HISS": 5.58, "r²SCAN": 4.29}, "at mid-gap": {"HSE06": 2.49, "HISS": 2.65, "r²SCAN": 2.72}, "at the conduction edge": {"HSE06": 3.07, "HISS": 3.34, "r²SCAN": 2.76}}, "against interstitial H, as found at one place 4.7 Å into the amorphous Al₂O₃": {"at the valence edge, where HSE06 gives that the charge +1": {"r²SCAN": -0.18}, "at the conduction edge, where HSE06 gives that the charge −1": {"HSE06": 0.35, "r²SCAN": 0.32}}}, "reaction_energy_at_mid-gap_eV": {"exchanging atoms with H₂ molecules": {"HSE06": -0.23}}, "effect on the gap of amorphous ZrO₂": {"bare, it has a deep level in the gap; with the passivant, it has a deep level in the gap, but in charge +3 the passivant has left the vacancy": ["HSE06", "HISS", "TASK", "r²SCAN"]}, "lowest_held_charges_as_the_Fermi_level_rises_through_that_gap": {"bare": {"HSE06": ["+2", "0"], "HISS": ["+2", "0"], "TASK": ["+2", "0"], "r²SCAN": ["+2", "0"]}, "passivated": {"HSE06": ["+3", "+1", "−1"], "HISS": ["+3", "+1", "−1"], "TASK": ["+3", "+1", "−1"], "r²SCAN": ["+3", "+1", "−1"]}}, "charge_transition_levels_eV": {"bare": {"+2/+1, which are never the lowest together in HSE06": {"HSE06": 4.56, "HISS": 5.2, "TASK": 4.09, "r²SCAN": 3.54}, "+2/0": {"HSE06": 3.46, "HISS": 4.09, "TASK": 3.19, "r²SCAN": 2.65}, "+1/0, which are never the lowest together in HSE06": {"HSE06": 2.37, "HISS": 2.97, "TASK": 2.3, "r²SCAN": 1.75}}, "passivated": {"+3/+2, which are never the lowest together in HSE06": {"HSE06": 4.68, "HISS": 5.29, "TASK": 4.72, "r²SCAN": 3.8}, "+3/+1": {"HSE06": 2.6, "HISS": 3.14, "TASK": 1.95, "r²SCAN": 1.78}, "+2/+1, which are never the lowest together in HSE06": {"HSE06": 0.52, "HISS": 0.98, "TASK": -0.82, "r²SCAN": -0.24}, "+1/0, which are never the lowest together in HSE06": {"HSE06": 4.74, "HISS": 5.31, "TASK": 4.72, "r²SCAN": 3.87}, "+1/−1": {"HSE06": 4.37, "HISS": 5.0, "TASK": 4.32, "r²SCAN": 3.63}, "0/−1, which are never the lowest together in HSE06": {"HSE06": 4.0, "HISS": 4.68, "TASK": 3.92, "r²SCAN": 3.38}}}, "agreement_of_the_functionals": {"spread_of_the_binding_energy_at_mid-gap": "0.23 eV, or 9% of HSE06's binding energy", "all_give_the_reaction_with_the_elements_one_sign": true}, "bare_at_mid-gap_in_HSE06": [{"charge": "+2", "net_spin_moment_mu_B": 0, "atoms": [{"atom": "Al164", "bonds_angstrom": {"O182": 1.809, "O185": 1.846, "O119": 1.874, "O45": 1.907, "O223": 1.915}, "iao_charge": 1.33, "iao_charge_in_the_clean_stack": 1.37}, {"atom": "Al157", "bonds_angstrom": {"O73": 1.784, "O69": 1.784, "O248": 1.84, "O80": 1.887}, "bond_angles_degrees": [79.3, 82.9, 109.3, 110.7, 119.7, 154.9], "iao_charge": 1.4, "iao_charge_in_the_clean_stack": 1.39}, {"atom": "Al149", "bonds_angstrom": {"O223": 1.735, "O224": 1.746, "O205": 1.783, "O188": 1.785}, "bond_angles_degrees": [90.8, 101.5, 102.4, 104.7, 112.5, 140.7], "iao_charge": 1.35, "iao_charge_in_the_clean_stack": 1.34}, {"atom": "Zr7", "bonds_angstrom": {"O249": 2.05, "O84": 2.069, "O102": 2.086, "O207": 2.138, "O114": 2.259, "O193": 2.323, "O52": 2.36}, "iao_charge": 1.57, "iao_charge_in_the_clean_stack": 1.57}, {"atom": "O109", "bonds_angstrom": {"Zr30": 1.985, "Al170": 2.022, "Zr18": 2.117}, "bond_angles_degrees": [95.2, 96.4, 136.9], "iao_charge": -0.8, "iao_charge_in_the_clean_stack": -0.8}, {"atom": "Zr15", "bonds_angstrom": {"O179": 2.057, "O221": 2.071, "O44": 2.076, "O50": 2.094, "O103": 2.102, "O226": 2.21}, "iao_charge": 1.63, "iao_charge_in_the_clean_stack": 1.63}, {"atom": "O66", "bonds_angstrom": {"Al158": 1.789, "Zr29": 2.136, "Zr13": 2.24}, "bond_angles_degrees": [102.4, 113.3, 126.5], "iao_charge": -0.88, "iao_charge_in_the_clean_stack": -0.89}, {"atom": "Zr40", "bonds_angstrom": {"O90": 2.006, "O104": 2.044, "O179": 2.13, "O47": 2.163, "O89": 2.174, "O226": 2.526, "O111": 2.711}, "iao_charge": 1.65, "iao_charge_in_the_clean_stack": 1.64}], "distances_across_the_defect_angstrom": {"Al164–Al149": 3.2, "Al157–Al149": 3.88, "Al164–Al157": 4.35}, "new_bonds_angstrom": {"Zr2–O100": 2.71, "Zr40–O111": 2.71, "O45–Al164": 1.91, "O80–Al157": 1.89, "O107–Al148": 2.2, "O109–Al170": 2.02, "O119–Al146": 2.27, "O119–Al164": 1.87, "Al128–O195": 2.18, "Al133–O232": 2.01, "Al138–O235": 2.1, "Al149–O205": 1.78, "Al153–O191": 1.97, "Al157–O248": 1.84, "Al164–O223": 1.92, "Al169–O243": 1.84}, "broken_bonds_angstrom": {"Zr7–O109": 3.11, "Zr15–O66": 3.02, "Zr40–O50": 3.05, "O45–Al129": 2.77, "O80–Al164": 3.5, "Al124–O232": 2.55, "Al134–O191": 2.66, "Al138–O223": 3.39, "Al141–O200": 2.68, "Al157–O243": 3.47, "Al169–O205": 3.7}, "largest_move_of_a_host_atom_angstrom": {"within 5 Å": 1.86, "beyond": 0.68}, "included_correction_for_periodic_images_eV": 0.15}], "passivated_in_HSE06": [{"charge": "+3", "net_spin_moment_mu_B": 0, "atoms": [{"atom": "H251", "bonds_angstrom": {"O80": 1.024}}, {"atom": "Zr7", "bonds_angstrom": {"O249": 2.051, "O84": 2.073, "O102": 2.091, "O207": 2.132, "O114": 2.243, "O193": 2.33, "O52": 2.35}, "iao_charge": 1.57, "iao_charge_in_the_clean_stack": 1.57}, {"atom": "O109", "bonds_angstrom": {"Zr30": 1.99, "Al170": 2.001, "Zr18": 2.115}, "bond_angles_degrees": [96.0, 97.0, 135.9], "iao_charge": -0.81, "iao_charge_in_the_clean_stack": -0.8}, {"atom": "Zr15", "bonds_angstrom": {"O179": 2.054, "O44": 2.071, "O221": 2.082, "O50": 2.093, "O103": 2.097, "O226": 2.22}, "iao_charge": 1.64, "iao_charge_in_the_clean_stack": 1.63}, {"atom": "O66", "bonds_angstrom": {"Al158": 1.784, "Zr29": 2.137, "Zr13": 2.241}, "bond_angles_degrees": [102.5, 113.8, 126.6], "iao_charge": -0.88, "iao_charge_in_the_clean_stack": -0.89}, {"atom": "O45", "bonds_angstrom": {"Al153": 1.848, "Al160": 1.879, "Al164": 1.88}, "bond_angles_degrees": [90.7, 96.4, 105.4], "iao_charge": -0.89, "iao_charge_in_the_clean_stack": -0.89}, {"atom": "Al129", "bonds_angstrom": {"O71": 1.747, "O173": 1.764, "O180": 1.77, "O200": 1.784}, "bond_angles_degrees": [94.4, 98.2, 106.2, 116.6, 116.8, 123.0], "iao_charge": 1.36, "iao_charge_in_the_clean_stack": 1.32}, {"atom": "O80", "bonds_angstrom": {"H251": 1.024, "Al136": 1.808, "Al166": 1.854, "Al157": 2.252}, "bond_angles_degrees": [87.0, 92.3, 103.3, 117.7, 122.6, 127.5], "iao_charge": -0.78, "iao_charge_in_the_clean_stack": -0.92}], "new_bonds_angstrom": {"Zr2–O100": 2.78, "Zr40–O111": 2.71, "O45–Al164": 1.88, "O80–Al157": 2.25, "O80–H251": 1.02, "O107–Al148": 2.21, "O109–Al170": 2.0, "O119–Al146": 2.29, "O119–Al164": 1.85, "Al128–O195": 2.2, "Al133–O232": 1.98, "Al138–O235": 2.14, "Al149–O205": 1.77, "Al153–O191": 1.96, "Al157–O224": 2.07, "Al157–O248": 1.83, "Al164–O223": 1.91, "Al169–O243": 1.84}, "broken_bonds_angstrom": {"Zr7–O109": 3.15, "Zr15–O66": 3.03, "O45–Al129": 2.73, "O80–Al164": 3.44, "Al124–O232": 2.57, "Al134–O191": 2.69, "Al138–O223": 3.36, "Al141–O200": 2.67, "Al157–O243": 3.52, "Al169–O205": 3.76}, "largest_move_of_a_host_atom_angstrom": {"within 5 Å": 1.88, "beyond": 0.88}, "included_correction_for_periodic_images_eV": 0.48, "near_atoms_angstrom": {"Al157": [-1.97, -0.54, 1.3], "O218": [1.4, 2.03, -0.86], "O243": [-1.37, 1.95, -1.11], "O188": [0.24, -2.23, -1.45], "Al149": [0.67, -2.59, 0.23], "O224": [-0.89, -2.3, 1.09], "O73": [-2.45, -1.17, -0.27], "O119": [2.8, -0.36, 0.03], "O185": [1.85, 1.44, 1.62], "O69": [-2.24, 1.25, 1.25], "Al164": [2.26, -0.35, 1.79], "O80": [-0.87, 0.41, 3.02], "H251": [0.13, 0.28, 3.17], "Al123": [1.04, -1.53, -2.94], "Al146": [2.92, 1.92, 0.17], "O100": [2.06, -0.02, -2.89], "Al172": [2.02, 1.82, -2.51], "Al166": [-1.79, 2.0, 2.82], "Al136": [-1.61, -0.86, 4.07], "Al158": [-1.86, -1.71, -3.79], "O45": [3.92, -1.15, 2.15], "Al153": [4.59, -0.52, 0.55], "Al160": [3.38, -2.91, 1.81], "O221": [1.65, -2.32, -4.45], "O173": [2.79, -1.27, 5.22], "O200": [3.58, -3.4, 3.52], "O66": [-2.06, -1.97, -5.54], "O50": [0.8, -0.73, -6.25], "Al129": [4.2, -2.18, 4.66], "Zr15": [0.75, -2.82, -6.26], "O71": [-5.34, -1.26, 4.37], "Al170": [-3.09, 2.48, 5.8], "O44": [-0.71, -4.26, -6.01], "Zr29": [-3.06, -0.66, -6.92], "Zr13": [-2.91, -3.97, -6.07], "O226": [2.63, -2.05, -7.16], "O180": [4.96, -3.27, 5.83], "O103": [1.77, -4.54, -6.92], "O179": [0.13, -2.64, -8.21], "O109": [-3.63, 2.63, 7.72], "Zr18": [-4.49, 0.7, 7.85], "Zr30": [-4.32, 4.49, 7.63], "O193": [4.87, 1.7, 8.55], "O207": [-4.03, 0.84, 9.92], "O102": [-5.47, 4.3, 9.35], "Zr7": [-5.15, 2.57, 10.48], "O84": [-3.4, 3.58, 10.95], "O52": [-4.17, 1.64, -11.16], "O249": [4.45, 1.31, 11.29], "O114": [5.04, 4.16, -11.71]}}, {"charge": "+2", "net_spin_moment_mu_B": 1, "atoms": [{"atom": "H251", "bonds_angstrom": {"O185": 0.984}, "iao_charge": 0.38}, {"atom": "Al157", "bonds_angstrom": {"O73": 1.75, "O243": 1.765, "O69": 1.814}, "bond_angles_degrees": [88.1, 108.9, 117.7], "iao_charge": 1.16, "iao_charge_in_the_clean_stack": 1.39}, {"atom": "Al164", "bonds_angstrom": {"O182": 1.716, "O80": 1.769, "O185": 1.808, "O217": 2.126}, "bond_angles_degrees": [77.4, 83.3, 95.7, 96.7, 105.7, 173.5], "iao_charge": 1.2, "iao_charge_in_the_clean_stack": 1.37}, {"atom": "Zr7", "bonds_angstrom": {"O249": 2.043, "O84": 2.07, "O102": 2.11, "O207": 2.139, "O114": 2.245, "O193": 2.287, "O52": 2.377}, "iao_charge": 1.57, "iao_charge_in_the_clean_stack": 1.57}, {"atom": "O109", "bonds_angstrom": {"Zr30": 2.006, "Al170": 2.063, "Zr18": 2.102}, "bond_angles_degrees": [94.5, 96.3, 137.5], "iao_charge": -0.81, "iao_charge_in_the_clean_stack": -0.8}, {"atom": "Al138", "bonds_angstrom": {"O76": 1.773, "O205": 1.793, "O67": 1.799, "O183": 1.894, "O235": 2.257}, "iao_charge": 1.33, "iao_charge_in_the_clean_stack": 1.32}, {"atom": "O223", "bonds_angstrom": {"Al149": 1.714, "Al160": 1.749}, "bond_angles_degrees": [135.4], "iao_charge": -0.91, "iao_charge_in_the_clean_stack": -0.88}, {"atom": "Al146", "bonds_angstrom": {"O211": 1.797, "O115": 1.838, "O96": 1.867, "O218": 1.872, "O119": 1.946}, "iao_charge": 1.33, "iao_charge_in_the_clean_stack": 1.33}], "new_bonds_angstrom": {"O109–Al170": 2.06, "O115–Al168": 2.01, "O119–Al146": 1.95, "Al138–O235": 2.26, "Al149–O205": 1.81, "Al164–O217": 2.13, "Al169–O196": 1.94, "O185–H251": 0.98}, "broken_bonds_angstrom": {"Zr7–O109": 3.1, "Al138–O223": 2.81, "Al146–O185": 2.91, "Al169–O205": 2.99}, "largest_move_of_a_host_atom_angstrom": {"within 5 Å": 0.8, "beyond": 0.65}, "hirshfeld_spins": {"Al164": 0.27, "O224": 0.06}, "hyperfine_couplings_MHz": [{"atom": "Al157", "isotope": "Al-27", "isotropic": 475.7, "principal_values": [446.8, 447.4, 532.9]}, {"atom": "Al164", "isotope": "Al-27", "isotropic": 315.3, "principal_values": [293.8, 294.6, 357.6]}, {"atom": "O224", "isotope": "O-17", "isotropic": -37.2, "principal_values": [-55.5, -28.1, -27.9]}, {"atom": "O185", "isotope": "O-17", "isotropic": -38.0, "principal_values": [-52.5, -31.0, -30.4]}], "localised_orbitals": [{"eV": 1.09, "spin": "up", "filling": 1.0, "share_on_the_near_atoms": 0.77, "largest_shares": {"Al157": 0.31, "Al164": 0.23, "O224": 0.09, "H251": 0.05}}, {"eV": 3.69, "spin": "down", "filling": 0.0, "share_on_the_near_atoms": 0.76, "largest_shares": {"Al157": 0.3, "Al164": 0.24, "O224": 0.07, "H251": 0.06}}], "included_correction_for_periodic_images_eV": 0.31}, {"charge": "+1", "net_spin_moment_mu_B": 0, "atoms": [{"atom": "H251", "bonds_angstrom": {"Al164": 1.632, "Al157": 1.766}, "bond_angles_degrees": [116.5], "iao_charge": -0.22}, {"atom": "Zr4", "bonds_angstrom": {"O41": 2.028, "O77": 2.029, "O54": 2.108, "O250": 2.119, "O53": 2.205, "O246": 2.232}, "iao_charge": 1.61, "iao_charge_in_the_clean_stack": 1.61}, {"atom": "O114", "bonds_angstrom": {"Zr21": 2.147, "Zr1": 2.193, "Zr7": 2.235}, "bond_angles_degrees": [94.6, 97.4, 105.4], "iao_charge": -0.86, "iao_charge_in_the_clean_stack": -0.87}, {"atom": "Zr7", "bonds_angstrom": {"O249": 2.052, "O84": 2.072, "O102": 2.102, "O207": 2.122, "O114": 2.235, "O193": 2.279, "O52": 2.408}, "iao_charge": 1.57, "iao_charge_in_the_clean_stack": 1.57}, {"atom": "O109", "bonds_angstrom": {"Al170": 2.007, "Zr30": 2.025, "Zr18": 2.132}, "bond_angles_degrees": [94.6, 95.8, 137.9], "iao_charge": -0.83, "iao_charge_in_the_clean_stack": -0.8}, {"atom": "O116", "bonds_angstrom": {"Al140": 1.714, "Al152": 1.865, "Al149": 1.866}, "bond_angles_degrees": [100.2, 110.0, 120.3], "iao_charge": -0.9, "iao_charge_in_the_clean_stack": -0.91}, {"atom": "Al123", "bonds_angstrom": {"O188": 1.771, "O221": 1.798, "O201": 1.808, "O100": 1.813}, "bond_angles_degrees": [99.4, 105.5, 106.9, 107.3, 109.3, 127.0], "iao_charge": 1.29, "iao_charge_in_the_clean_stack": 1.26}, {"atom": "Al137", "bonds_angstrom": {"O224": 1.723, "O217": 1.737, "O67": 1.74, "O60": 1.824}, "bond_angles_degrees": [95.0, 100.5, 101.6, 104.5, 128.1, 131.0], "iao_charge": 1.36, "iao_charge_in_the_clean_stack": 1.31}], "new_bonds_angstrom": {"O107–Al148": 2.09, "O109–Al170": 2.01, "O116–Al149": 1.87, "O119–Al149": 2.08, "Al149–O205": 1.91, "Al154–O241": 2.02, "Al157–O224": 1.92, "Al157–O248": 1.87, "Al157–H251": 1.77, "Al164–H251": 1.63, "Al169–O243": 1.88}, "broken_bonds_angstrom": {"Zr4–O114": 2.83, "Zr7–O109": 3.06, "O116–Al123": 2.69, "Al137–O241": 3.0, "Al138–O223": 2.66, "Al149–O224": 3.33, "Al157–O243": 3.51, "Al169–O205": 3.87}, "largest_move_of_a_host_atom_angstrom": {"within 5 Å": 1.61, "beyond": 0.79}, "included_correction_for_periodic_images_eV": 0.03}, {"charge": "0", "net_spin_moment_mu_B": 1, "atoms": [{"atom": "H251", "bonds_angstrom": {"Al157": 1.622}, "iao_charge": -0.21}, {"atom": "Al164", "bonds_angstrom": {"O185": 1.736, "O182": 1.743, "O80": 1.793}, "bond_angles_degrees": [94.7, 107.8, 108.6], "iao_charge": 1.07, "iao_charge_in_the_clean_stack": 1.37}, {"atom": "O86", "bonds_angstrom": {"Zr25": 2.155, "Zr38": 2.165, "Zr3": 2.367, "Zr37": 2.402}, "bond_angles_degrees": [88.1, 90.9, 92.3, 92.6, 112.3, 155.4], "iao_charge": -0.83, "iao_charge_in_the_clean_stack": -0.86}, {"atom": "Al161", "bonds_angstrom": {"O236": 1.8, "O101": 1.823, "O49": 1.835, "O173": 1.84, "O189": 1.905}, "iao_charge": 1.21, "iao_charge_in_the_clean_stack": 1.18}], "new_bonds_angstrom": {"Al157–H251": 1.62}, "broken_bonds_angstrom": {"O86–Al161": 2.63}, "largest_move_of_a_host_atom_angstrom": {"beyond": 0.33}, "hirshfeld_spins": {"Al149": 0.21, "Al157": 0.08, "H251": 0.06}, "hyperfine_couplings_MHz": [{"atom": "Al164", "isotope": "Al-27", "isotropic": 702.2, "principal_values": [665.6, 666.1, 774.9]}, {"atom": "Al149", "isotope": "Al-27", "isotropic": 251.6, "principal_values": [233.8, 234.2, 286.9]}, {"atom": "Al157", "isotope": "Al-27", "isotropic": 161.5, "principal_values": [151.8, 152.0, 180.6]}, {"atom": "H251", "isotope": "H-1", "isotropic": 67.7, "principal_values": [54.9, 56.6, 91.8]}], "localised_orbitals": [{"eV": 2.6, "spin": "up", "filling": 1.0, "share_on_the_near_atoms": 0.84, "largest_shares": {"Al164": 0.32, "Al149": 0.17, "H251": 0.15, "O119": 0.06}}], "included_correction_for_periodic_images_eV": 0.0}, {"charge": "−1", "net_spin_moment_mu_B": 0, "atoms": [{"atom": "H251", "bonds_angstrom": {"Al157": 1.579}, "iao_charge": -0.22}, {"atom": "O86", "bonds_angstrom": {"Zr25": 2.153, "Zr38": 2.166, "Zr3": 2.335, "Zr37": 2.408}, "bond_angles_degrees": [88.6, 91.8, 92.5, 93.7, 112.2, 155.2], "iao_charge": -0.83, "iao_charge_in_the_clean_stack": -0.86}, {"atom": "Al161", "bonds_angstrom": {"O236": 1.802, "O101": 1.819, "O173": 1.827, "O49": 1.836, "O189": 1.905}, "iao_charge": 1.21, "iao_charge_in_the_clean_stack": 1.18}], "new_bonds_angstrom": {"Al149–Al164": 2.61, "Al157–H251": 1.58}, "broken_bonds_angstrom": {"O86–Al161": 2.68}, "largest_move_of_a_host_atom_angstrom": {"within 5 Å": 0.4, "beyond": 0.35}, "localised_orbitals": [{"eV": 2.93, "spin": "both", "filling": 1.0, "share_on_the_near_atoms": 0.82, "largest_shares": {"Al164": 0.32, "Al149": 0.23, "H251": 0.12, "O224": 0.05}}], "included_correction_for_periodic_images_eV": 0.08}], "hydrogen's_vibrations_in_r²SCAN": {"charge": "+3", "stretches_with_only_that_bond's_atoms_moving_per_cm": [{"bond": "O80–H251", "length_angstrom": 1.039, "with_H": {"harmonic": 2349, "anharmonic_fundamental": 1704}, "with_D": {"harmonic": 1710, "anharmonic_fundamental": 1357}}], "harmonic_modes_of_its_H_with_all_other_atoms_held_per_cm": [1152, 1188, 2303], "their_zero_point_energy_eV": {"H": 0.288, "D": 0.204}}, "higher_forms_with_the_passivant": {"charge +3": {"HSE06": [{"eV_higher": 0.14, "net_spin_moment_mu_B": 0, "new_bonds_angstrom": {"O45–Al164": 1.85, "O80–Al157": 1.9, "O107–Al148": 2.26, "O109–Al170": 2.01, "O119–Al146": 2.28, "O119–Al164": 1.84, "Al133–O232": 2.08, "Al138–O235": 2.15, "Al149–O205": 1.78, "Al153–O191": 1.93, "Al157–O248": 1.84, "Al164–O223": 1.84, "Al169–O243": 1.83, "O185–H251": 0.98}, "broken_bonds_angstrom": {"Zr7–O109": 3.11, "O45–Al129": 2.77, "O80–Al164": 3.57, "Al124–O232": 2.36, "Al134–O191": 2.78, "Al138–O223": 3.3, "Al141–O200": 2.69, "Al157–O243": 3.49, "Al169–O205": 3.6}}], "r²SCAN": [{"eV_higher": 0.16, "net_spin_moment_mu_B": 0, "new_bonds_angstrom": {"Zr22–O53": 2.6, "O45–Al164": 1.85, "O80–Al157": 1.9, "O107–Al148": 2.23, "O109–Al170": 2.02, "O119–Al164": 1.84, "Al133–O232": 2.06, "Al138–O235": 2.15, "Al149–O205": 1.78, "Al153–O191": 1.93, "Al157–O248": 1.84, "Al164–O223": 1.85, "Al169–O243": 1.84, "O185–H251": 0.98}, "broken_bonds_angstrom": {"Zr7–O109": 3.1, "O45–Al129": 2.77, "O80–Al164": 3.54, "Al124–O232": 2.39, "Al134–O191": 2.76, "Al138–O223": 3.28, "Al141–O200": 2.67, "Al157–O243": 3.45, "Al169–O205": 3.62}}, {"eV_higher": 0.46, "net_spin_moment_mu_B": 0, "new_bonds_angstrom": {"O45–Al125": 2.04, "O60–Al136": 1.9, "O80–Al157": 1.79, "O80–H251": 1.01, "O107–Al148": 2.17, "O109–Al170": 1.98, "O115–Al168": 2.0, "O116–Al149": 2.06, "O119–Al146": 2.05, "O119–Al164": 1.84, "Al133–O232": 2.03, "Al149–O205": 1.82, "Al153–O191": 2.0, "Al157–O248": 1.83, "Al164–O223": 2.08, "Al166–O231": 2.07, "Al169–O243": 1.85}, "broken_bonds_angstrom": {"Zr7–O109": 3.13, "Zr38–O120": 3.16, "O45–Al129": 2.6, "O80–Al136": 3.47, "O80–Al166": 3.81, "O116–Al123": 2.71, "Al124–O232": 2.47, "Al134–O191": 2.75, "Al138–O223": 3.43, "Al141–O200": 2.68, "Al157–O243": 3.29, "Al160–O183": 2.61, "Al169–O205": 3.71}}, {"eV_higher": 0.52, "net_spin_moment_mu_B": 0, "new_bonds_angstrom": {"Zr2–O100": 2.81, "O45–Al164": 1.94, "O80–Al157": 1.89, "O107–Al148": 2.14, "O109–Al170": 2.02, "O116–Al149": 1.83, "O119–Al146": 2.21, "O119–Al164": 1.85, "Al133–O232": 2.05, "Al138–O235": 2.24, "Al149–O205": 1.79, "Al153–O191": 1.93, "Al157–O248": 1.82, "Al164–O223": 1.94, "Al169–O243": 1.84, "O224–H251": 0.96}, "broken_bonds_angstrom": {"Zr7–O109": 3.1, "Zr40–O50": 3.03, "O45–Al129": 2.83, "O80–Al164": 3.56, "O116–Al123": 2.71, "Al134–O191": 2.67, "Al138–O223": 3.31, "Al141–O200": 2.71, "Al149–O224": 2.47, "Al157–O243": 3.49, "Al169–O205": 3.73}}, {"eV_higher": 0.85, "net_spin_moment_mu_B": 0, "new_bonds_angstrom": {"O45–Al164": 1.9, "O80–Al157": 1.89, "O107–Al148": 2.14, "O109–Al170": 2.03, "O116–Al149": 1.98, "O119–Al146": 2.22, "O119–Al164": 1.8, "Al133–O232": 2.06, "Al149–O205": 1.8, "Al153–O191": 1.9, "Al157–O248": 1.85, "Al164–O223": 2.14, "Al169–O243": 1.86, "O223–H251": 0.99}, "broken_bonds_angstrom": {"Zr7–O109": 3.12, "O45–Al129": 2.78, "O80–Al164": 3.38, "O116–Al123": 2.7, "Al124–O232": 2.37, "Al134–O191": 2.78, "Al138–O223": 3.27, "Al141–O200": 2.69, "Al157–O243": 3.37, "Al169–O205": 3.71}}, {"eV_higher": 0.96, "net_spin_moment_mu_B": 0, "new_bonds_angstrom": {"Zr9–O237": 2.3, "O74–Al155": 2.18, "O115–Al126": 2.11, "O119–Al149": 1.93, "Al130–O178": 1.87, "Al157–O206": 1.87, "O243–H251": 1.02}, "broken_bonds_angstrom": {"Zr13–O74": 3.26, "Zr36–O237": 2.91, "Zr39–O178": 3.34, "Al130–O243": 3.28}}, {"eV_higher": 1.19, "net_spin_moment_mu_B": 0, "new_bonds_angstrom": {"O60–Al151": 2.17, "O74–Al155": 2.21, "O115–Al126": 1.89, "O116–Al149": 2.14, "O119–Al149": 1.83, "O119–H251": 0.97, "Al130–O178": 1.89, "Al153–O209": 1.8, "Al157–O206": 2.01, "Al162–O191": 1.96, "Al164–O174": 1.85}, "broken_bonds_angstrom": {"Zr13–O74": 3.11, "Zr39–O178": 3.3, "O116–Al123": 2.78, "O119–Al153": 3.64, "Al125–O209": 2.71, "Al130–O243": 3.12, "Al134–O191": 2.72, "Al135–O174": 2.55, "Al161–O173": 2.41}}, {"eV_higher": 1.28, "net_spin_moment_mu_B": 0, "new_bonds_angstrom": {"Zr9–O237": 2.35, "O74–Al155": 2.15, "O115–Al126": 2.15, "O116–Al149": 1.81, "O119–Al149": 1.81, "Al130–O178": 1.88, "Al157–O206": 1.93, "O224–H251": 0.96}, "broken_bonds_angstrom": {"Zr13–O74": 3.22, "Zr39–O178": 3.32, "O116–Al123": 2.69, "Al130–O243": 3.21, "Al149–O224": 2.94}}, {"eV_higher": 1.75, "net_spin_moment_mu_B": 0, "new_bonds_angstrom": {"Zr9–O237": 2.34, "O74–Al155": 2.19, "O115–Al126": 2.06, "O119–Al149": 1.91, "Al130–O178": 1.87, "Al157–O206": 1.95, "O248–H251": 0.98}, "broken_bonds_angstrom": {"Zr13–O74": 3.2, "Zr39–O178": 3.32, "O116–Al123": 2.31, "Al130–O243": 3.23}}, {"eV_higher": 3.65, "net_spin_moment_mu_B": 0, "new_bonds_angstrom": {"Zr22–O53": 2.48, "O45–Al125": 2.27, "O107–O243": 1.5, "O109–Al170": 1.99, "O115–Al168": 2.04, "O119–Al146": 2.02, "Al149–O205": 1.81, "Al157–O248": 1.83, "Al157–H251": 1.71, "Al164–H251": 1.64, "Al169–O185": 1.76}, "broken_bonds_angstrom": {"Zr7–O109": 3.11, "O107–Al155": 2.82, "Al132–O178": 2.64, "Al138–O223": 2.9, "Al141–O200": 2.42, "Al146–O185": 3.04, "Al157–O243": 3.24, "Al169–O205": 4.06}}]}, "charge +2": {"HSE06": [{"eV_higher": 0.05, "net_spin_moment_mu_B": 1, "new_bonds_angstrom": {"O45–Al125": 2.22, "O109–Al170": 1.99, "O115–Al168": 2.03, "O119–Al146": 2.12, "Al149–O205": 1.8, "Al157–O248": 1.81, "Al157–H251": 1.69, "Al164–H251": 1.63, "Al169–O185": 1.91, "Al169–O243": 1.96}, "broken_bonds_angstrom": {"Zr7–O109": 3.09, "Al138–O223": 2.88, "Al141–O200": 2.34, "Al146–O185": 2.98, "Al157–O243": 3.32, "Al169–O205": 3.97}}], "r²SCAN": [{"eV_higher": 0.11, "net_spin_moment_mu_B": 1, "new_bonds_angstrom": {"O109–Al170": 2.07, "O115–Al168": 2.03, "O119–Al146": 1.95, "Al138–O235": 2.29, "Al149–O205": 1.82, "Al164–O217": 2.13, "Al169–O196": 1.94, "O185–H251": 0.99}, "broken_bonds_angstrom": {"Zr7–O109": 3.09, "Al138–O223": 2.79, "Al146–O185": 2.85, "Al169–O205": 2.99}}, {"eV_higher": 0.24, "net_spin_moment_mu_B": 1, "new_bonds_angstrom": {"O109–Al170": 2.01, "O115–Al168": 2.11, "O119–Al149": 2.01, "Al164–O217": 2.2, "O185–H251": 0.98}, "broken_bonds_angstrom": {"Zr7–O109": 3.14, "Al146–O185": 2.87}}, {"eV_higher": 0.32, "net_spin_moment_mu_B": 1, "new_bonds_angstrom": {"O45–Al164": 2.02, "O80–Al157": 1.91, "O109–Al170": 2.02, "O119–Al164": 1.95, "Al138–O235": 2.16, "Al149–O205": 1.78, "Al157–O248": 1.88, "Al164–O223": 1.87, "Al169–O243": 1.84}, "broken_bonds_angstrom": {"Zr7–O109": 3.1, "O45–Al129": 2.41, "O80–Al164": 3.31, "Al138–O223": 3.34, "Al141–O200": 2.55, "Al157–O243": 3.39, "Al169–O205": 3.68}}]}, "charge +1": {"r²SCAN": [{"eV_higher": 0.21, "net_spin_moment_mu_B": 0, "new_bonds_angstrom": {"O80–Al157": 1.97, "O119–Al164": 1.96, "Al138–O235": 2.27, "Al149–O205": 1.79, "Al157–O248": 1.95, "Al157–H251": 1.87, "Al164–O223": 2.02, "Al164–H251": 1.7, "Al169–O243": 1.85}, "broken_bonds_angstrom": {"O80–Al164": 2.87, "Al138–O223": 3.31, "Al157–O243": 3.35, "Al169–O205": 3.7}}, {"eV_higher": 0.3, "net_spin_moment_mu_B": 0, "new_bonds_angstrom": {"O109–Al170": 2.01, "Al149–O205": 1.82, "Al157–O224": 2.22, "Al157–O248": 1.86, "Al157–H251": 1.78, "Al164–H251": 1.64, "Al169–O243": 1.88}, "broken_bonds_angstrom": {"Zr7–O109": 3.06, "Al138–O223": 2.91, "Al157–O243": 3.31, "Al169–O205": 3.8}}, {"net_spin_moment_mu_B": 0, "new_bonds_angstrom": {"O109–Al170": 2.01, "O115–Al168": 2.12, "O119–Al146": 2.25, "Al149–O205": 1.81, "Al157–O224": 2.23, "Al157–O248": 1.87, "Al157–H251": 1.77, "Al164–H251": 1.65, "Al169–O243": 1.87}, "broken_bonds_angstrom": {"Zr7–O109": 3.09, "Al138–O223": 2.95, "Al157–O243": 3.3, "Al169–O205": 3.77}}, {"net_spin_moment_mu_B": 0, "new_bonds_angstrom": {"Zr22–O53": 2.6, "Al149–O205": 1.82, "Al157–O224": 2.18, "Al157–O248": 1.87, "Al157–H251": 1.79, "Al164–H251": 1.65, "Al169–O243": 1.88}, "broken_bonds_angstrom": {"Al138–O223": 2.93, "Al157–O243": 3.33, "Al169–O205": 3.79}}, {"eV_higher": 0.6, "net_spin_moment_mu_B": 0, "new_bonds_angstrom": {"O60–Al151": 2.09, "O119–Al149": 2.04, "Al149–H251": 1.85, "Al157–H251": 1.66, "Al164–O174": 1.8}, "broken_bonds_angstrom": {"Al139–O174": 2.84}}, {"eV_higher": 0.65, "net_spin_moment_mu_B": 0, "new_bonds_angstrom": {"O60–Al151": 2.12, "O115–Al168": 2.17, "Al149–O205": 1.95, "Al157–H251": 1.62, "Al164–O174": 1.79, "Al169–O196": 1.94}, "broken_bonds_angstrom": {"Zr11–O113": 2.97, "Al139–O174": 3.14, "Al169–O205": 3.29}}, {"eV_higher": 1.27, "net_spin_moment_mu_B": 0, "new_bonds_angstrom": {"O116–Al149": 1.83, "O119–Al149": 1.81, "O224–H251": 0.99}, "broken_bonds_angstrom": {"O116–Al123": 2.61, "Al149–O224": 2.89}}, {"eV_higher": 1.36, "net_spin_moment_mu_B": 0, "new_bonds_angstrom": {"O45–Al125": 2.27, "O115–Al126": 2.21, "O248–H251": 0.98}}, {"eV_higher": 1.67, "net_spin_moment_mu_B": 0, "new_bonds_angstrom": {"O109–Al170": 2.06, "O115–Al168": 2.12, "O185–H251": 0.98}, "broken_bonds_angstrom": {"Zr7–O109": 3.08, "Al146–O185": 2.65}}, {"eV_higher": 1.99, "net_spin_moment_mu_B": 0, "new_bonds_angstrom": {"O76–Al146": 2.27, "O115–Al126": 1.98, "O119–H251": 0.97, "Al153–O209": 1.99}, "broken_bonds_angstrom": {"O96–Al146": 3.04}}]}, "charge 0": {"r²SCAN": [{"eV_higher": 0.32, "net_spin_moment_mu_B": 1, "new_bonds_angstrom": {"Al149–H251": 1.67, "Al164–H251": 1.57}, "broken_bonds_angstrom": {"O86–Al161": 2.53}}]}, "charge −1": {"r²SCAN": [{"eV_higher": 0.27, "net_spin_moment_mu_B": 0, "new_bonds_angstrom": {"Al149–H251": 1.65, "Al164–H251": 1.59}, "broken_bonds_angstrom": {"O86–Al161": 2.67}}, {"eV_higher": 0.64, "net_spin_moment_mu_B": 0, "new_bonds_angstrom": {"Zr2–O100": 2.74, "Al149–Al164": 2.57, "Al157–O201": 1.83, "Al157–H251": 1.59}, "broken_bonds_angstrom": {"Zr40–O50": 3.31, "O69–Al157": 3.38, "O86–Al161": 2.65, "O88–Al124": 2.56, "Al123–O201": 2.78}}]}}, "run_times": ["r²SCAN relaxation in our DFT code, 58 runs (249 to 251 atoms): 46 to 1,680 s each on 16 vCPUs (AMD EPYC, Intel Xeon).", "search of the defect's forms with the learned potential PET-MAD, 6 runs (249 to 251 atoms): 213 to 775 s each on 16 vCPUs (AMD EPYC, Intel Xeon).", "r²SCAN single point with a search for lower states in our DFT code, 7 runs (249 to 251 atoms): 138 to 621 s each on 16 vCPUs (AMD EPYC, Intel Xeon, Intel Xeon 6975P-C).", "r²SCAN rough single points on the proposed forms in our DFT code, 16 runs (249 to 251 atoms): 49 to 220 s each on 16 vCPUs (AMD EPYC, AMD EPYC 9755, Intel Xeon, Intel Xeon 6975P-C).", "relaxations with a learned potential, and not DFT, 23 runs (249 to 251 atoms): 9 to 25 s each on one shared H100.", "HSE06 relaxation in our DFT code, 12 runs (249 to 251 atoms): 357 to 1,965 s each on 16 vCPUs (AMD EPYC, Intel Xeon).", "HSE06 single point with a search for lower states in our DFT code, 4 runs (249 to 250 atoms): 609 to 1,387 s each on 32 vCPUs (AMD EPYC, Intel Xeon).", "r²SCAN relaxation in our DFT code, 47 runs (249 to 250 atoms): 12 to 33 s each on one H100.", "r²SCAN single point with a search for lower states in our DFT code, 12 runs (249 to 251 atoms): 13 to 22 s each on one H100.", "HSE06 relaxation in our DFT code, 8 runs (249 to 250 atoms): 17 to 34 s each on one H100.", "HSE06 single point with a search for lower states in our DFT code, 9 runs (249 to 251 atoms): 34 to 39 s each on one H100.", "HISS single point with a search for lower states in our DFT code, 6 runs (249 to 250 atoms): 53 to 59 s each on one H100.", "HISS single point with a search for lower states in our DFT code, 3 runs (249 to 250 atoms): 591 to 2,039 s each on 32 vCPUs (AMD EPYC, Intel Xeon).", "TASK single point with a search for lower states in our DFT code, 6 runs (249 to 250 atoms): 14 to 21 s each on one H100.", "TASK single point with a search for lower states in our DFT code, 3 runs (249 to 250 atoms): 159 to 415 s each on 16 vCPUs (AMD EPYC, Intel Xeon).", "r²SCAN displacements of hydrogen in our DFT code (250 atoms): 490 s on 16 vCPUs (Intel Xeon 6975P-C)."]}